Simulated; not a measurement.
{"formula": "Cu3AsSe2S2", "space_group": "Fmm2", "property": "Bader charges", "method": {"name": "r²SCAN, with Bader's analysis of the density", "program": "our DFT code", "known_error": "In our tests on over 100 crystals, our DFT code's and VASP's mean charges of an element differed by 0.01 e in the median, and by about 0.3 e at most, in perchlorates, where our DFT code's match a calculation with all the electrons."}, "notes": ["A Bader charge is not an oxidation state: in a salt it's usually smaller, and in an alloy it also counts how the atoms share the space.", "Our own script averages the atoms' charges, and gives any maximum of the density on a bond between two like atoms of a non-metal or metalloid to those atoms.", "Electrons between the atoms, as in an electride, count as an atom's unless the density has a maximum there.", "The remaining notes are on the crystal's structure and ground state.", "r²SCAN puts Cu's and Ag's filled d levels too high, so such a compound's gap is typically 0.6 to 1.1 eV too narrow, and can close."], "values": {"mean_charges_e": {"Cu": 0.51, "As": 0.76, "Se": -0.47, "S": -0.67}, "mean_basin_volumes_Å3": {"Cu": 14.1, "As": 17.9, "Se": 26.1, "S": 22.7}}, "structure": {"cell": {"a": 7.592, "b": 7.703, "c": 10.787}, "sites": [["Cu", "4a", 0, 0, 0], ["Cu", "8b", 0.25, 0.25, 0.2241], ["As", "4a", 0, 0, 0.4894], ["Se", "8c", 0, 0.245, 0.8598], ["S", "8d", 0.2529, 0, 0.1151]], "relaxed_in": "r²SCAN", "starting_structure": "a calculated one from the Open Quantum Materials Database"}, "ground_state": {"method": "r²SCAN", "program": "our DFT code", "energy_above_hull_meV_per_atom": 28, "magnetic_order": "none"}, "run_times": {"this_property": ["Our DFT code, r²SCAN single point with Bader charges (8 atoms, 600 k-points): 38 s on 4 vCPUs (AMD EPYC)."]}}